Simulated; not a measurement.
{"formula": "LaPdPtGa", "space_group": "P-6m2", "property": "plasma frequency and Fermi velocity", "method": {"name": "r²SCAN", "program": "The DFT code and BoltzTraP2 26.3.1", "known_error": "In our tests on 28 metals, its plasma frequencies missed the measured ones by 13% in the median and were mostly too high, most of all in the magnets Fe and FeSn, at 1.7 and 2.6 times the measured."}, "notes": ["BoltzTraP2 interpolated the bands from 728 irreducible k-points. The sums over the Fermi surface are at 300 K, without spin–orbit coupling. The plasma frequency is Drude's, unscreened. All electrons are taken to have one mean free path λ, which isn't calculated. Correlations that make electrons heavier are left out."], "structure": {"cell": {"a": 4.411, "c": 9.797}, "sites": [["La", "1a", 0, 0, 0], ["La", "1d", "1/3", "2/3", 0.5], ["Pd", "2g", 0, 0, 0.3247], ["Pt", "2h", "1/3", "2/3", 0.1902], ["Ga", "2i", "2/3", "1/3", 0.2446]], "relaxed_in": "r²SCAN", "starting_structure": "a calculated one from the Open Quantum Materials Database"}, "values": {"plasma_frequency_eV": 4.65, "rms_fermi_velocity_1e5_m_per_s": 6.28, "resistivity_times_mean_free_path_1e-16_ohm_m2": 15.3, "lowest_plasma_frequency_eV": 3.61, "highest_plasma_frequency_eV": 5.08, "resistivity_times_mean_free_path_along_best_axis_1e-16_ohm_m2": 13.1, "resistivity_times_mean_free_path_along_worst_axis_1e-16_ohm_m2": 22.8}, "ground_state": {"method": "r²SCAN", "program": "dft", "energy_above_hull_meV_per_atom": 37, "magnetic_order": "none"}, "notes_on_the_results": {"notes": ["The plasma frequency is 5.08 eV in the ab plane and 3.61 along c, with a root mean square of 4.65. On their own k-mesh, these sums have 0.43 states per eV and atom at the Fermi level.", "The resistivity times λ is 13.1 × 10⁻¹⁶ Ω m² in the ab plane and 22.8 along c, with a harmonic mean of 15.3."]}, "run_times": {"this_property": ["r²SCAN single point with band energies, 2 runs (8 atoms, 324 k-points): 20 s (bands at 48 k-points) and 30 s (bands at 108 k-points) on 4 vCPUs (AMD EPYC).", "r²SCAN single point with band energies, 5 runs (8 atoms, 324 k-points): from 17 s (bands at 288 k-points) to 34 s (bands at 728 k-points) on 16 vCPUs, summing to 2.0 min.", "BoltzTraP2, band interpolation and Boltzmann transport, 4 runs (8 atoms, 5 bands): from 6 s (48 irreducible k-points) to 8 s (728 irreducible k-points) on 4 vCPUs (AMD EPYC), summing to 26 s.", "Together these used 37 vCPU-minutes."]}}